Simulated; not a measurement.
{"formula": "CsMnBr3", "space_group": "P6_3/mmc", "property": "relaxed structure and ground state", "method": {"name": "r²SCAN+D3", "program": "dft", "in_general": "The crystal is relaxed with density functional theory in a plane-wave PAW code, using r²SCAN+D3, with spin. That is r²SCAN, a meta-GGA functional, with the D3(BJ) correction for dispersion forces. DFT starts from a learned potential's guess (PET-MAD or PET-OMat) where that lies near the starting structure, and from the starting structure too where the guess goes far. A few collinear magnetic orders are tried wherever a moment survives, and the relaxation keeps the starting symmetry unless such an order lowers it. All this is at 0 K, for perfectly ordered crystals, without zero-point energy, spin–orbit coupling or a Hubbard U. D3 adds an attraction between pairs of atoms, whose strength goes by their elements and their numbers of neighbours. It is used with Becke–Johnson damping and without its three-body term. D4 has one, but its pair terms differ too, since they depend on charges and have other fitted numbers. In the binding between layers, chains or molecules, that difference outweighed the triples in about half of 38 crystals that we compared. For some elements the pairs' strength can change abruptly with the number of neighbours, which put steps of up to 75 meV per atom in the energies of their measured crystals as we scaled the cells. Such steps turned up with Cr, Mn, Fe, Co, Ni, Ge, Mo, Tc, Ru, Pd, In, Sn, W, Re, Tl and Pb, though seldom with some of them."}, "notes": ["The dispersion term of r²SCAN+D3 can change abruptly with an atom's number of neighbours. As we scaled measured crystals' cells, this put steps of up to 75 meV per atom in the energies of some with Mn. We didn't check this crystal or its elements' references for such a step. One could make its cell and energy wrong."], "structure": {"cell": {"a": 7.599, "c": 6.415}, "sites": [["Cs", "2c", "1/3", "2/3", 0.25], ["Mn", "2a", 0, 0, 0], ["Br", "6h", 0.8372, 0.6744, 0.25]], "relaxed_in": "r²SCAN+D3", "starting_structure": "a measured one from the Crystallography Open Database", "before_relaxation": {"space_group": "P6_3/mmc", "cell": {"a": 7.618, "c": 6.519}, "sites": [["Cs", "2c", "1/3", "2/3", 0.25], ["Mn", "2a", 0, 0, 0], ["Br", "6h", 0.847, 0.694, 0.25]]}}, "values": {"volume_Å3_per_atom": 32.08, "density_g_per_cm3": 4.43, "formation_energy_eV_per_atom": -1.628, "band_gap_eV": 3.27, "least_direct_gap_eV": 3.28, "magnetic_order": "antiferromagnetic", "net_spin_moment_μB_per_formula_unit": 0.0, "largest_atomic_spin_moment_μB": 4.47}, "measured": ["Measured at an unlisted temperature: a = 7.618 Å and c = 6.519 Å (Seifert and Dau, Zeitschrift für anorganische und allgemeine Chemie 391, 302, 1972; COD 1532232). The relaxed volume is 2.1% smaller. In the measured cell, the relaxed fractional coordinates put every atom within 0.13 Å of its measured place."], "notes_on_the_results": {"notes": ["Relaxed CsMnBr₃: space group P6_3/mmc, 10 atoms in the primitive cell, 32.08 Å³ per atom, 4.43 g/cm³", "Neighbours: Cs has 12 Br (6 at 3.80 and 6 at 3.91 Å) [CsBr₁₂ anticuboctahedron]. Mn has 6 Br at 2.68 Å [MnBr₆ octahedron]. Br has 2 Mn at 2.68 Å (74° apart) and 4 Cs (2 at 3.80 and 2 at 3.91 Å). The shortest Mn–Mn distance is 3.21 Å.", "Formation energy: −1.628 eV per atom, from bcc Cs (space group Im-3m), antiferromagnetic δ-Mn (space group Im-3m, not its usual form) and solid Br₂ (space group Cmce).", "Magnetism: antiferromagnetic, with no net moment. Spins are opposed in all of the Mn–Mn pairs at 3.21 Å. The spins form alternating (102) layers, 2.9 Å apart. The moments within atomic spheres, whose radii are about 0.4 of each atom's shortest bond and so grow with it, are Mn ±4.47 μB.", "This is the lowest state found from six collinear starts. On the structure relaxed from parallel spins, rougher runs with fewer k-points give the states these energies in meV per Mn, by the share of Mn–Mn pairs that are opposed: this order (all at 3.23 Å and 2/3 at 7.60 Å), −35; all at 3.23 Å and none at 7.60 Å, −35; half at 3.23 Å and 2/3 at 7.60 Å, −19.1; half at 3.23 Å and none at 7.60 Å, −18.0; parallel, 0. With each relaxed and with the full k-points, this state lies 36 meV per Mn below parallel spins. The list leaves out further states, from −1.9 up.", "Band gap (r²SCAN+D3): 3.27 eV, indirect. The least direct gap is 3.28 eV. That is in the zone of the magnetic cell, which is twice as large as the crystal's primitive cell and folds its bands."]}, "run_times": {"this_calculation": ["r²SCAN+D3 single point, 10 runs (spin-polarised): from 8 s (10 atoms, 36 k-points, light settings) to 22 s (10 atoms, 48 k-points, light settings) on 4 vCPUs, summing to 2.2 min.", "r²SCAN+D3 single point, 2 runs (20 atoms, spin-polarised): 17 s (32 k-points, light settings) and 29 s (64 k-points) on 16 vCPUs (AMD EPYC).", "r²SCAN+D3 relaxation (10 atoms, 36 k-points, spin-polarised, 5 steps): 36 s on 4 vCPUs (AMD EPYC).", "r²SCAN+D3 relaxation (20 atoms, 18 k-points, spin-polarised, 4 steps): 97 s on 16 vCPUs (AMD EPYC).", "r²SCAN+D3 single point with band energies, 3 runs (20 atoms, 64 k-points, spin-polarised): from 20 s (bands at 7 k-points) to 37 s (bands at 37 k-points) on 16 vCPUs (AMD EPYC), summing to 80 s.", "s-dftd3, D3 dispersion energies at several volumes (10 atoms): 2 s on 4 vCPUs (Intel Xeon).", "Together these used 71 vCPU-minutes."]}}